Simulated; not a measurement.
{"material": "amorphous SiO₂/largely crystalline HfO₂ with an oxide layer of 75% U and 25% B", "family": "dipole layers between amorphous silica and largely crystalline hafnia", "design": {"dopant": "U", "codopant": "B", "share": 25}, "added_cations_1e14_per_cm2": {"B": 1.81, "U": 5.44}, "method": "Learned potentials made this structure. NEP89 quenched the two films, and PET-MAD relaxed them, and then, with every mass set to 25 u, melted the middle of the stack at 5000 K, held it at 3200 K for 4.5 ps, cooled it to 1400 K in 9 ps and then to 100 K, and relaxed it. r²SCAN at 500 eV (PAW, Γ point, dipole correction) then relaxed it for up to 12 steps, towards 0.12 eV/Å. Atoms tagged 0 stayed where the potentials put them, and those tagged 2 moved as one body. The undoped stacks' and crystalline oxides' values were calculated beforehand in the DFT code, with the same PAW files. A threshold shift is the vacuum step of a blank, which is the same stack with a layer of HfO₂, less this stack's.", "check_against_measurements": "This method missed its check: for six elements, differences between mean shifts were 0.32 V off, where 0.25 was allowed and predicting no change gives 0.44. That supports a large change's direction, and not its size. The other quantities are unchecked. No measured shift was compared for B. No measured shift was compared for U.", "limits": "There is no silicon channel, gate metal or fixed charge, and the layer was put at the interface by hand. The potentials have no explicit long-range electrostatics. PET-MAD's energies favour large dipoles more than r²SCAN's do, so it probably exaggerates differences between layers. The slab's free faces can set its gap. The melt's height is fixed by an assumed volume for each oxide, which the added thickness mostly repeats.", "note": "This is one small glass. Its step scatters from glass to glass by 0.6 to 1.2 V, depending on the layer, so only the mean of many is a prediction. A state's shares are as the DFT code divides it among the atoms, and another division would give other shares.", "zero_of_the_shifts": "The blank only adds HfO₂ to HfO₂, which should shift nothing, yet its vacuum step lies 0.26 ± 0.05 V from that of the stack with no layer, for an unknown cause. So the zero of these shifts is unsure by about that much, and those from the blank were mostly more negative than the measured ones.", "threshold_shift_of_all_cells_V": {"mean": -0.336, "standard_error": 0.064, "cells": 117, "mean_from_the_stack_with_no_layer": -0.076}, "r2SCAN": {"vacuum_step_hafnia_less_silica_eV": -1.468, "slab_gap_eV": 1.223, "highest_filled_state_shares": {"O": 0.96, "Si": 0.0, "Hf": 0.04, "B": 0.0, "U": 0.0}, "lowest_empty_state_shares": {"O": 0.1, "Si": 0.0, "Hf": 0.01, "B": 0.0, "U": 0.89}, "threshold_shift_V": -0.15, "largest_force_left_eV_per_angstrom": 0.07, "dopants": {"B": {"effective_coordination_number": 2.95, "oxygen_bond_angstrom": 1.359, "share_of_its_oxygens_on_Si": 0.5, "share_of_its_oxygens_on_Hf": 0.33}, "U": {"effective_coordination_number": 3.83, "oxygen_bond_angstrom": 1.971, "share_of_its_oxygens_on_Si": 0.29, "share_of_its_oxygens_on_Hf": 0.38}}, "Si_O_Si_bridges": 42, "oxygens_on_one_Si": 12, "O_O_bonds": 0}, "structure_from_the_learned_potentials": {"cell_angstrom": [10.5, 10.5, 30.0], "elements": "O O O O Si O Si O O O O O Si O O Si Si Si O Si Si O O O Si O Si O O Si O O O Si O O O O O Si Si O O Si O O O O O Si Si O O O O O O Si Si O Si O O O Si Si O O Si O O Si O O Hf Hf O O O O O O O O O Hf Hf O Hf O Hf Hf Hf Hf O O Hf O Hf O O O O O O O O Hf Hf O Hf Hf Hf O O O Hf O O O O O O Hf O Hf O O O O O O Hf Hf O O O Hf O O O O Hf Hf O O B O U U O O O O B U O U O O O O O U O U O O O O O O O", "tags": "10110000110111101011100100001110110111110001000101110100000011100101001011211212112221121211122221221211121222221122222121121111121221211112221211111111111111111111111111111", "positions_angstrom": [[4.301, 8.298, 9.977], [8.443, 6.073, 7.753], [1.781, 1.326, 15.031], [3.645, 5.39, 17.495], [9.724, 2.888, 8.234], [2.887, 0.908, 7.938], [4.263, 3.494, 6.906], [10.034, 6.24, 5.743], [0.845, 9.262, 10.009], [0.686, 10.214, 12.648], [4.219, 4.968, 6.239], [9.27, 6.448, 10.265], [3.739, 1.727, 9.082], [5.399, 5.932, 9.972], [0.739, 5.218, 11.552], [7.697, 0.242, 5.764], [3.951, 2.844, 11.764], [8.454, 5.959, 6.12], [7.001, 1.515, 10.99], [2.281, 5.452, 11.966], [6.21, 4.826, 10.819], [3.634, 6.554, 8.101], [2.22, 6.694, 5.937], [0.146, 9.944, 15.858], [1.938, 1.7, 6.852], [7.77, 4.581, 5.529], [6.352, 8.117, 6.023], [4.83, 7.526, 5.879], [7.492, 4.559, 9.813], [6.0, 0.409, 10.41], [8.779, 3.216, 11.894], [3.028, 2.708, 6.15], [8.927, 8.796, 8.859], [8.77, 5.369, 9.174], [8.655, 2.882, 7.047], [9.157, 1.99, 9.463], [6.655, 5.337, 12.302], [5.265, 3.525, 11.068], [3.223, 1.907, 10.614], [8.568, 1.906, 10.975], [7.491, 9.409, 8.407], [9.236, 10.458, 5.32], [0.541, 7.594, 7.838], [1.106, 9.068, 11.6], [6.641, 9.567, 5.291], [3.904, 3.24, 8.499], [10.012, 4.357, 8.869], [6.838, 9.689, 9.821], [6.643, 8.289, 7.606], [4.048, 6.731, 9.649], [0.244, 0.99, 15.286], [2.673, 9.015, 11.881], [7.672, 0.173, 7.398], [0.274, 7.759, 12.02], [0.144, 10.117, 7.605], [0.609, 8.67, 5.436], [5.844, 3.1, 6.735], [0.024, 8.908, 8.686], [0.727, 7.261, 6.237], [7.322, 1.73, 5.212], [10.112, 6.358, 11.634], [2.927, 4.01, 12.156], [2.915, 6.234, 10.693], [1.306, 0.767, 5.68], [0.179, 10.134, 5.975], [4.212, 8.9, 11.484], [0.671, 2.4, 7.653], [9.151, 5.9, 12.862], [3.73, 6.478, 6.504], [7.495, 7.1, 5.477], [5.168, 0.999, 9.157], [7.357, 3.101, 6.118], [9.178, 4.7, 16.717], [2.289, 3.906, 19.436], [7.381, 7.129, 24.36], [5.356, 8.993, 16.842], [4.459, 0.132, 19.317], [8.528, 1.879, 24.788], [6.759, 0.031, 17.501], [8.855, 3.63, 22.975], [2.957, 1.762, 17.412], [4.789, 8.587, 21.117], [3.278, 5.375, 24.786], [0.881, 3.626, 22.782], [0.842, 8.878, 24.741], [0.49, 7.175, 20.656], [9.932, 0.14, 20.084], [8.53, 8.877, 24.788], [6.436, 1.014, 19.157], [6.129, 3.631, 22.776], [8.613, 6.582, 17.885], [9.379, 2.96, 17.911], [3.49, 8.769, 19.513], [7.381, 3.629, 24.362], [3.284, 8.882, 24.785], [6.088, 8.88, 24.73], [4.72, 8.881, 23.255], [9.843, 1.84, 16.355], [9.972, 8.88, 23.266], [3.283, 1.88, 24.784], [0.236, 7.003, 18.586], [3.6, 3.629, 22.967], [9.634, 7.787, 16.543], [6.872, 9.148, 15.266], [3.102, 8.96, 17.488], [3.604, 7.13, 22.975], [7.222, 3.067, 14.423], [4.72, 1.881, 23.255], [7.384, 0.128, 24.362], [0.839, 1.881, 24.743], [9.972, 1.88, 23.267], [2.134, 3.628, 24.365], [0.921, 8.782, 17.381], [4.917, 2.579, 19.535], [8.853, 7.132, 22.97], [6.083, 5.38, 24.732], [2.134, 7.129, 24.366], [6.13, 7.128, 22.774], [0.882, 7.132, 22.781], [10.202, 4.226, 14.62], [3.603, 0.132, 22.968], [10.296, 4.388, 18.979], [10.415, 5.365, 21.198], [2.138, 0.129, 24.367], [4.541, 0.281, 15.703], [6.202, 7.238, 20.404], [8.096, 6.998, 19.809], [9.935, 1.941, 21.186], [5.2, 7.942, 18.712], [0.836, 5.384, 24.734], [3.123, 3.663, 15.111], [8.526, 5.382, 24.785], [4.717, 5.379, 23.257], [0.617, 3.463, 20.642], [6.088, 1.882, 24.729], [7.315, 8.029, 17.421], [2.351, 7.039, 19.909], [1.741, 5.432, 18.213], [10.089, 8.882, 21.107], [8.856, 0.129, 22.976], [0.882, 0.128, 22.786], [6.131, 0.128, 22.775], [8.429, 9.428, 16.528], [9.968, 5.382, 23.261], [5.001, 10.309, 11.529], [1.617, 9.857, 19.362], [10.092, 0.498, 12.742], [7.574, 8.239, 12.762], [3.828, 1.968, 15.225], [2.753, 1.584, 19.222], [7.518, 2.699, 18.617], [1.864, 7.001, 16.341], [2.377, 6.235, 13.395], [5.269, 3.158, 16.864], [10.339, 4.537, 15.907], [3.273, 6.05, 15.305], [7.432, 6.087, 14.91], [5.469, 4.248, 18.43], [6.844, 5.452, 17.809], [7.942, 0.279, 20.106], [4.704, 7.691, 15.511], [4.849, 7.913, 12.597], [0.37, 1.868, 18.968], [6.399, 7.333, 13.822], [4.792, 5.48, 14.414], [8.252, 4.324, 13.646], [5.442, 5.44, 20.248], [2.287, 1.825, 20.984], [9.716, 9.789, 18.249], [1.045, 4.563, 16.564], [9.339, 0.652, 11.636], [4.269, 2.034, 13.128], [9.814, 1.103, 13.935]]}, "structure_after_r2SCAN": {"cell_angstrom": [10.5, 10.5, 30.0], "elements": "O O O O Si O Si O O O O O Si O O Si Si Si O Si Si O O O Si O Si O O Si O O O Si O O O O O Si Si O O Si O O O O O Si Si O O O O O O Si Si O Si O O O Si Si O O Si O O Si O O Hf Hf O O O O O O O O O Hf Hf O Hf O Hf Hf Hf Hf O O Hf O Hf O O O O O O O O Hf Hf O Hf Hf Hf O O O Hf O O O O O O Hf O Hf O O O O O O Hf Hf O O O Hf O O O O Hf Hf O O B O U U O O O O B U O U O O O O O U O U O O O O O O O", "tags": "10110000110111101011100100001110110111110001000101110100000011100101001011211212112221121211122221221211121222221122222121121111121221211112221211111111111111111111111111111", "positions_angstrom": [[4.26, 8.331, 9.941], [8.443, 6.073, 7.753], [1.773, 1.262, 14.878], [3.661, 5.175, 17.381], [9.724, 2.888, 8.234], [2.887, 0.908, 7.938], [4.263, 3.494, 6.906], [10.034, 6.24, 5.743], [0.888, 9.248, 9.984], [0.665, 10.212, 12.567], [4.219, 4.968, 6.239], [9.258, 6.441, 10.278], [3.75, 1.723, 9.06], [5.448, 6.009, 9.97], [0.746, 5.209, 11.503], [7.697, 0.242, 5.764], [3.972, 2.858, 11.718], [8.454, 5.959, 6.12], [6.964, 1.562, 10.955], [2.286, 5.418, 11.919], [6.23, 4.864, 10.789], [3.634, 6.554, 8.101], [2.22, 6.694, 5.937], [0.267, 9.803, 15.759], [1.938, 1.7, 6.852], [7.77, 4.581, 5.529], [6.352, 8.117, 6.023], [4.83, 7.526, 5.879], [7.494, 4.556, 9.787], [6.002, 0.418, 10.386], [8.768, 3.21, 11.889], [3.028, 2.708, 6.15], [8.929, 8.798, 8.874], [8.775, 5.371, 9.165], [8.655, 2.882, 7.047], [9.154, 1.992, 9.458], [6.719, 5.353, 12.273], [5.25, 3.594, 11.034], [3.252, 1.894, 10.598], [8.54, 1.908, 10.952], [7.491, 9.409, 8.407], [9.236, 10.458, 5.32], [0.541, 7.594, 7.838], [1.142, 9.056, 11.567], [6.641, 9.567, 5.291], [3.904, 3.24, 8.499], [10.012, 4.357, 8.869], [6.85, 9.696, 9.828], [6.643, 8.289, 7.606], [4.066, 6.752, 9.633], [0.261, 0.846, 15.183], [2.698, 9.047, 11.898], [7.672, 0.173, 7.398], [0.334, 7.737, 11.995], [0.144, 10.117, 7.605], [0.609, 8.67, 5.436], [5.844, 3.1, 6.735], [0.024, 8.908, 8.686], [0.727, 7.261, 6.237], [7.322, 1.73, 5.212], [10.13, 6.353, 11.623], [2.903, 3.968, 12.139], [2.955, 6.214, 10.684], [1.306, 0.767, 5.68], [0.179, 10.134, 5.975], [4.224, 8.912, 11.454], [0.671, 2.4, 7.653], [9.222, 5.931, 12.904], [3.73, 6.478, 6.504], [7.495, 7.1, 5.477], [5.171, 0.982, 9.125], [7.357, 3.101, 6.118], [9.21, 4.507, 16.483], [2.219, 3.717, 19.339], [7.31, 6.892, 24.212], [5.357, 8.841, 16.75], [4.433, -0.015, 19.229], [8.457, 1.642, 24.64], [6.727, -0.111, 17.374], [8.784, 3.393, 22.827], [2.888, 1.526, 17.274], [4.742, 8.362, 20.976], [3.207, 5.138, 24.637], [0.81, 3.389, 22.634], [0.771, 8.641, 24.592], [0.371, 6.95, 20.5], [9.896, -0.059, 19.966], [8.459, 8.64, 24.64], [6.406, 0.837, 19.042], [6.058, 3.394, 22.627], [8.6, 6.42, 17.669], [9.333, 2.809, 17.766], [3.489, 8.575, 19.385], [7.31, 3.392, 24.213], [3.213, 8.645, 24.636], [6.017, 8.643, 24.581], [4.649, 8.644, 23.106], [9.852, 1.638, 16.283], [9.901, 8.642, 23.118], [3.212, 1.642, 24.636], [0.17, 6.8, 18.419], [3.529, 3.392, 22.819], [9.639, 7.659, 16.362], [6.92, 9.05, 15.11], [3.18, 8.791, 17.351], [3.533, 6.892, 22.827], [7.324, 3.034, 14.409], [4.649, 1.644, 23.106], [7.313, -0.11, 24.213], [0.768, 1.643, 24.594], [9.9, 1.643, 23.119], [2.062, 3.39, 24.217], [0.939, 8.602, 17.25], [4.88, 2.449, 19.395], [8.782, 6.895, 22.822], [6.012, 5.143, 24.584], [2.062, 6.892, 24.217], [6.059, 6.89, 22.625], [0.812, 6.895, 22.633], [10.348, 4.04, 14.455], [3.532, -0.105, 22.82], [10.231, 4.217, 18.826], [10.321, 5.141, 21.05], [2.067, -0.109, 24.218], [4.516, 0.107, 15.523], [6.218, 7.048, 20.296], [8.088, 6.805, 19.614], [9.862, 1.736, 21.034], [5.226, 7.778, 18.601], [0.765, 5.146, 24.585], [3.147, 3.509, 15.058], [8.455, 5.145, 24.636], [4.646, 5.141, 23.108], [0.533, 3.27, 20.51], [6.016, 1.645, 24.58], [7.321, 7.897, 17.268], [2.262, 6.874, 19.73], [1.736, 5.268, 18.117], [10.039, 8.671, 20.948], [8.785, -0.108, 22.827], [0.811, -0.109, 22.637], [6.06, -0.109, 22.627], [8.454, 9.303, 16.412], [9.896, 5.145, 23.112], [5.018, 10.314, 11.517], [1.625, 9.701, 19.177], [10.028, 0.428, 12.678], [7.586, 8.209, 12.594], [3.836, 1.813, 15.116], [2.675, 1.397, 19.079], [7.464, 2.539, 18.486], [1.897, 6.815, 16.288], [2.381, 6.183, 13.37], [5.246, 2.913, 16.742], [10.426, 4.334, 15.749], [3.32, 5.891, 15.225], [7.427, 6.023, 14.851], [5.5, 4.044, 18.291], [6.874, 5.203, 17.592], [7.912, 0.068, 19.948], [4.795, 7.511, 15.391], [4.868, 7.873, 12.514], [0.334, 1.704, 18.838], [6.46, 7.33, 13.711], [4.764, 5.306, 14.278], [8.324, 4.316, 13.646], [5.471, 5.253, 20.05], [2.235, 1.592, 20.842], [9.713, 9.597, 18.12], [1.081, 4.369, 16.475], [9.26, 0.618, 11.598], [4.342, 2.033, 13.066], [9.732, 0.932, 13.912]]}, "run_times": ["melt and quench of 2 cells with the learned potential PET-MAD, 64 runs (173 atoms): 2,401 to 6,276 s each on 4 vCPUs (AMD EPYC, Intel Xeon).", "r²SCAN relaxation, 126 runs (173 atoms): 574 to 7,458 s each on 16 vCPUs (AMD EPYC, Intel Xeon).", "HSE06 single point, 4 runs (173 atoms): 693 to 2,666 s each on 16 vCPUs (AMD EPYC, Intel Xeon)."]}